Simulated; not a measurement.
{"formula": "OsP4", "space_group": "P-1", "property": "dielectric response", "method": {"name": "r²SCAN perturbation theory, at 0 K", "program": "dft", "known_error": "In our tests against measurements, in r²SCAN, electronic permittivities over 5, in transition metals' compounds, were typically 16% too high (12 crystals), and static ones under 20 in those compounds were 13% off (10, mostly measured at room temperature)."}, "notes": ["In our tests on crystals that have gaps under 1.5 eV and no Pb or Bi, the electronic permittivity was up to 40% off.", "The indices and the reflectance, at normal incidence, hold well below the gap and above the vibrations, and the polarisability is by Clausius and Mossotti's relation. A single permittivity is a mean over directions, and the single index and the reflectance follow from the mean electronic permittivity. The principal indices are listed lowest first, and the birefringence is their spread.", "Tensors have x along a and y in the plane of a and b, and a Born tensor is that of the atom at its site's listed position, with a row for each direction of the field. An element's sites are numbered in the structure's order.", "The listed frequencies are harmonic, at Γ and transverse, with each degenerate set given once. Stability away from Γ wasn't calculated.", "The values leave out spin–orbit coupling.", "The remaining notes are on the crystal's structure and ground state.", "The gap in r²SCAN is typically 20 to 30% too narrow, by our tests."], "caution": "Some of these results are doubtful; see the notes after them.", "values": {"static_permittivity": 18.9, "electronic_permittivity": 14.8, "ionic_permittivity": 4.11, "refractive_index": 3.85, "principal_refractive_indices": [3.78, 3.836, 3.93], "birefringence": 0.15, "reflectance_below_the_gap": 0.345, "electronic_polarisability_Å3_per_formula_unit": 15.4, "static_permittivity_tensor": [[19.6, 0.3, 0.1], [0.3, 17.5, 0.1], [0.1, 0.1, 19.7]], "electronic_permittivity_tensor": [[14.7, 0.1, 0], [0.1, 14.4, -0.3], [0, -0.3, 15.4]], "born_charges_e": [{"site": "Os1", "mean": -5.85, "tensor": [[-6.61, -0.17, 0], [-0.26, -5.11, -0.21], [0.34, 0, -5.84]]}, {"site": "Os2", "mean": -5.58, "tensor": [[-6.05, 0.05, -0.09], [-0.23, -4.95, -0.34], [-0.36, -0.55, -5.74]]}, {"site": "P1", "mean": 1.74, "tensor": [[2.04, -0.24, -0.37], [-0.17, 1.62, -0.12], [-0.09, 0, 1.56]]}, {"site": "P2", "mean": 1.73, "tensor": [[1.74, 0.18, -0.01], [0.22, 1.99, 0.06], [-0.39, 0.18, 1.46]]}, {"site": "P3", "mean": 1.58, "tensor": [[1.59, 0.15, -0.28], [0.21, 1.63, 0.1], [0.05, 0.1, 1.52]]}, {"site": "P4", "mean": 1.29, "tensor": [[1.24, 0.27, 0.34], [0.29, 1.12, 0.33], [0.21, 0.05, 1.51]]}, {"site": "P5", "mean": 1.05, "tensor": [[1.32, -0.19, 0.32], [-0.19, 0.58, 0.14], [0.21, 0.38, 1.24]]}, {"site": "P6", "mean": 1.12, "tensor": [[1.42, -0.13, 0.08], [0, 0.57, -0.07], [0.2, -0.16, 1.37]]}], "infrared_active_frequencies_cm-1": [149, 156, 165, 212, 235, 243, 253, 262, 269, 297, 305, 329, 346, 364, 380, 428, 438, 462, 470, 509, 527], "permittivity_that_each_adds": [0.02, 0.01, 0.01, 0.53, 0.49, 0.1, 1.13, 0.51, 0.78, 0.08, 0.06, 0.05, 0.19, 0.05, 0.02, 0.0, 0.04, 0.02, 0.03, 0.0, 0.0], "other_optical_frequencies_cm-1": [147, 157, 181, 227, 247, 264, 286, 313, 337, 357, 378, 394, 403, 420, 463, 476, 488, 492, 499, 529, 543], "highest_polar_longitudinal_frequency_cm-1": 527}, "structure": {"cell": {"a": 4.735, "b": 7.177, "c": 7.567, "alpha": 111.22, "beta": 90.36, "gamma": 100.45}, "sites": [["Os", "1a", 0, 0, 0], ["Os", "2i", 0.0594, 0.6281, 0.3284], ["P", "2i", 0.1788, 0.1615, 0.7849], ["P", "2i", 0.2057, 0.7037, 0.8767], ["P", "2i", 0.2724, 0.4271, 0.4509], ["P", "2i", 0.3412, 0.9138, 0.5611], ["P", "2i", 0.3915, 0.1701, 0.2311], ["P", "2i", 0.4008, 0.6334, 0.1007]], "relaxed_in": "r²SCAN", "starting_structure": "a calculated one from the Materials Project"}, "ground_state": {"method": "r²SCAN", "program": "dft", "energy_above_hull_meV_per_atom": 0, "magnetic_order": "none"}, "notes_on_the_results": {"notes": ["The k-mesh may be coarse for the vibrations. It wasn't refined further, since a small error in their forces would change the static permittivity by under 4%.", "Of the 4.11 that the ions add to the mean permittivity, 1.13 comes from the vibration at 253 cm⁻¹ (kinetic energy 69% P and 31% Os), 0.78 from that at 269 cm⁻¹ (80% P and 20% Os) and 0.53 from that at 212 cm⁻¹ (86% P and 14% Os). The polar vibrations' mean frequency, weighted by what each adds and taken over inverse squares, is 255 cm⁻¹.", "The lowest optical vibration's kinetic energy is 94% Os, and the highest one's 100% P.", "The structure's symmetry forbids piezoelectricity."]}, "run_times": {"this_property": ["r²SCAN DFPT Γ-point phonons, permittivity and Born charges with their ground state (15 atoms, 72 k-points, further k-points of its own for the field's response): 1.7 min on 16 vCPUs (AMD EPYC)."]}}